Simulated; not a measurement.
{"formula": "NiSe2Br", "space_group": "C2/m", "property": "optical response and colour of a metal", "method": {"name": "r²SCAN+rVV10", "program": "dft", "known_error": "In our tests on 21 metals, its reflectance near 633 nm missed the measured one by 4 percentage points in the median, but by 19 to 28 in copper, TiN and AuAl₂, and in an earlier test by 38 in VN."}, "notes": ["The spectrum is that of independent particles, without local fields or spin–orbit coupling. The free electrons' damping isn't calculated, but taken as 0.1 eV. The transitions between bands are smeared by 0.1 eV, and their lifetimes, which would smooth peaks and dips, are left out.", "A reflectance is a flat surface's at normal incidence, and the colour is that of its mirror reflection in daylight. They and ε are means over polarisations. The film is free-standing and has that mean ε, and the sunlight is AM1.5G. The sphere is far smaller than the wavelength, and a value for a range is a mean over photon energy.", "Local fields would change ε most for light polarised perpendicular to its layers.", "The lowest plasmon is taken as the first energy at which ε₁ rises through zero with an ε₂ under 2, or under 5 if that zero is sharp. The strongest peak of energy loss can lie far higher. Over 8 eV ε₁ often grazes zero, so the plasmon can be many eV wide, and another zero could have counted. Its energy hasn't been tested against measurement."], "structure": {"cell": {"a": 12.481, "b": 3.518, "c": 9.785, "beta": 123.22}, "sites": [["Ni", "4i", 0.2245, 0, 0.1338], ["Se", "4i", 0.1429, 0, 0.856], ["Se", "4i", 0.4077, 0, 0.8644], ["Br", "4i", 0.3315, 0, 0.4204]], "relaxed_in": "r²SCAN+rVV10", "starting_structure": "a calculated one from the Open Quantum Materials Database"}, "values": {"unscreened_plasma_energy_of_free_electrons_eV": 2.07, "least_unscreened_plasma_energy_over_polarisations_eV": 0.71, "polarisation_of_plasmon_and_onset": "in the direction in which the crystal conducts best", "lowest_plasmon_eV": 20.35, "interband_onset_eV": null, "reflectance_percent": {"450 nm": 43, "550 nm": 46, "633 nm": 49, "650 nm": 50}, "permittivity_at_633_nm": {"ε1": 0.62, "ε2": 16}, "interband_ε2": {"0.5 eV": 12, "0.75 eV": 15, "1 eV": 15, "1.25 eV": 18, "1.5 eV": 20, "2 eV": 15, "3 eV": 8.0, "5 eV": 4.4}, "colour_CIELAB": {"L*": 73, "a*": 2, "b*": 4, "C*": 5}, "sunlight_absorbed_by_an_opaque_piece_percent": 53, "daylight_through_a_10_nm_film_percent": 37, "width_of_hyperbolic_range_eV": 0.13, "absorption_of_a_small_sphere_in_water_um2_per_um3": {"400 to 700 nm": 22, "700 to 1350 nm": 4.7}, "mean_interband_ε2_from_800_to_2500_nm": 16}, "ground_state": {"method": "r²SCAN+rVV10", "program": "dft", "energy_above_hull_meV_per_atom": 97, "magnetic_order": "none"}, "notes_on_the_results": {"notes": ["The free electrons' plasma energy is 2.07 eV (2.8 along b, 2.1 along a and 0.7 perpendicular to the ab plane). The plasmon is given for light polarised in the direction in which the crystal conducts best. That polarisation's ε₁ first rises through zero at 0.55 eV, but with an ε₂ of 18 that is too damped to count as a plasmon. The lowest zero that is sharp, or has little loss, is the plasmon at 20.35 eV.", "Up to 8 eV, the mean ε₂ of the transitions between bands has local peaks of 20 at 1.5 eV and 2.8 at 6.0 eV. For light polarised in the direction in which the crystal conducts best, the ε₂ of the transitions between bands is already over 1 at 0.3 eV, the lowest energy that is looked at, so no onset is given. A clear window, in which it stays under 1 just above the plasmon, is looked for only where the plasmon lies under 5 eV.", "At 633 nm, by axis, ε is −3.2 + 14i along b, −2.4 + 16i at 8° from a and 7.5 + 16i nearly perpendicular to the ab plane. Depending on the polarisation, the reflectance runs from 42 to 53%, a contrast of 11 points.", "Between 0.5 and 5 eV, a small sphere of it in water absorbs with its most prominent peak at 4.56 eV, where its cross-section for each volume is 78 μm² per μm³ and ε is −1.4 + 3.1i for the polarisation that absorbs most. The sphere's plasmon needs ε₁ near −3.5 and a small ε₂.", "From 0.3 eV, the lowest energy that is looked at, to 0.43 eV the crystal is hyperbolic: ε₁ is negative for one polarisation and positive for another, and in both larger in size than ε₂. The loss matters least at 0.36 eV, where ε is −44 + 28i along b and 12 + 3.4i perpendicular to the ab plane. Its upper end is set by the negative ε₁, and just beyond it ε is −18 + 18i along b.", "The remaining notes are on the crystal's structure and ground state.", "The crystal's relaxation began in space group P-1 with 8 atoms in the primitive cell, and ended within 0.03 Å of the higher symmetry of space group C2/m."]}, "run_times": {"this_property": ["r²SCAN+rVV10 single point with independent-particle optics (8 atoms, 384 k-points, 96-point k-mesh for the optics, 119 bands, k·p interpolation between the k-points): 60 s on 16 vCPUs (Intel Xeon)."]}}